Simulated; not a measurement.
{"formula": "Ta2RuPtSn2", "space_group": "I-42d", "property": "point defect", "of": {"defect": "Ru vacancy"}, "method": {"name": "r²SCAN supercell at one k-point, searched from several starting structures in PBEsol, corrected for its size, and set against HSE06's band edges", "program": "VASP 6.6.1, with our DFT code for the band edges and the permittivity, and pydefect 0.10.1 for the correction"}, "notes": ["Charges from +2 to −2 were calculated, in a supercell of 60 atoms whose images lie 11.6 Å apart. There, at one mean-value k-point, away from Γ, VASP relaxed eleven defect structures with PBEsol, and then, with r²SCAN, the best at each charge that the defect held. A relaxation stops, often at its first step in the second functional, once it is predicted to gain under 4 meV more in the first or 8 meV in the second, and that gain is counted. One that runs out of steps may have up to 50 meV left. The size correction (after Kumagai and Oba) uses a static permittivity of 27 to 28 by axis.", "The remaining notes are on the crystal's structure and ground state.", "In an intermetallic compound, boride, carbide or silicide of a transition metal, the gap in r²SCAN can be too wide as well as too narrow."], "caution": "Some of these results are doubtful; see the notes after them.", "values": {"host_band_gap_eV": 1.44, "stable_charges": [2, 1, 0], "further_charges_may_be_stable": true, "transition_levels": [{"charges": "+2/+1", "above_valence_band_eV": 1.14, "below_conduction_band_eV": 0.3}, {"charges": "+1/0", "above_valence_band_eV": 1.25, "below_conduction_band_eV": 0.19}], "formation_energy_with_fermi_level_at_valence_band_top_eV": {"+2": 1.38, "+1": 2.52, "0": 3.77}, "formation_energy_with_fermi_level_in_mid_gap_eV": 2.82, "growth_for_these_energies": {"favours_the_defect": "most", "chemical_potentials_from_elements_at_0_K_eV": {"Ru": -1.09}, "in_equilibrium_with": ["elemental Sn", "solid Ta₄Pt₅Sn₅ from OQMD", "solid Ta₁₃Pt₃ from our own calculations"]}, "opposite_growth": {"chemical_potentials_from_elements_at_0_K_eV": {"Ru": -0.45}, "in_equilibrium_with": ["solid Ta₂Ru₃Sn₂ from OQMD", "solid PtSn from the Materials Project", "solid TaPt₂ from the Materials Project"], "adds_to_formation_energy_eV": 0.64}, "unpaired_electrons": {"+2": 0, "+1": 1, "0": null}}, "structure": {"cell": {"a": 6.205, "c": 12.374}, "sites": [["Ta", "8d", 0.2424, 0.25, 0.125], ["Ru", "4a", 0, 0, 0], ["Pt", "4b", 0, 0, 0.5], ["Sn", "8d", 0.7547, 0.25, 0.125]], "relaxed_in": "r²SCAN", "starting_structure": "a calculated one from the Open Quantum Materials Database"}, "ground_state": {"method": "r²SCAN", "program": "our DFT code", "energy_above_hull_meV_per_atom": 0, "magnetic_order": "none"}, "notes_on_the_results": {"notes": ["Aligned by the mean electrostatic potential, HSE06's valence-band top lies 0.24 eV below r²SCAN's, and its conduction-band bottom 0.15 eV above r²SCAN's, whose gap is 1.05 eV with the supercell's settings. These values leave out spin–orbit coupling, which narrows the ground state's gap by 0.05 eV. Unless it is said below, a deep level stays put while those edges move, so its depth changes by that edge's shift.", "At a charge of +1 and 0 the electron has a wide orbital made of the band's own states, so that electron's energy is counted from the conduction-band bottom, and moves with it from r²SCAN to HSE06.", "At a charge of 0, with two unpaired electrons and 54% of the atoms' spin on four Ta, its 4 nearest Ta (at first 2.66 Å away) move about 0.05 Å inwards, and its 4 nearest Sn (at first 2.67 Å away) move about 0.15 Å inwards. At a charge of +1, with one unpaired electron and 59% of the atoms' spin on four Ta, its 4 nearest Ta (at first 2.66 Å away) move about 0.05 Å inwards, and its 4 nearest Sn (at first 2.67 Å away) move about 0.15 Å inwards. At a charge of +2, its 4 nearest Ta (at first 2.66 Å away) move by under 0.05 Å on average, and its 4 nearest Sn (at first 2.67 Å away) move about 0.15 Å inwards.", "The following capture's numbers are only for information, and aren't settled, since a carrier has a wide orbital, which so small a cell confines. At a charge of +1 the defect can capture a hole from the valence-band top, which frees 1.14 eV. The atoms then move, by 1.2 amu^½ Å in mass-weighted distance, and give 0.06 eV to phonons, so the emission peaks at 1.08 eV. Of that relaxation, 0.04 eV is the correction for the cell's size, mostly for the ions' polarisation beyond it. The motion and its forces are only those within the cell. They relax too little within the cell for the phonons' energy to be told from noise, but by a classical estimate the band is 0.13 eV wide at half its height at 300 K. As it came, that energy is 20 meV, for a Huang–Rhys factor of 3.0, which is only for information. The two states' parabolas cross 4.9 eV up, which is the classical barrier to capture without light. Any error in HSE06's gap passes into these energies.", "The spin isn't settled, since with no unpaired electrons the charge of 0 lies only about 0.01 eV higher than with two. This method has missed carriers that trap themselves on low-spin Co in its oxides, so it may miss one on Pt and Ru here, and a level near a band edge may in truth be deeper.", "These further numbers aren't settled. A state at a charge of −1 isn't counted, since a carrier is too loosely held for this method to be trusted on its energy. If it is counted, then by r²SCAN's own states, at +2, +1, 0, −1 and −2, (0/−1) lies 0.10 eV below the conduction-band bottom. A carrier in a wide orbital is counted from its band edge there, and moves with it from r²SCAN to HSE06. The energy of so spread an electron depends on the cell. At its one k-point, the perfect crystal's lowest empty level lies 0.23 eV above the conduction-band bottom.", "The charge +1 is stable by only 0.05 eV, which is within this method's error, so it may not be stable at all. Each charge's spin was chosen at a k-point that splits degenerate levels, and in PBEsol unless another came close there, so a higher one may be the true one."], "on_the_method": {"known_error": "This sort of defect wasn't checked systematically, but donors' levels deeper than 0.1 eV were 0.4 eV from measured ones on average, and anion vacancies' 0.6 eV; formation energies were 0.5 eV off for Schottky and Frenkel pairs, nearly all in halides, and a like calculation of neutral oxygen vacancies was 0.8 eV off."}}, "run_times": {"this_property": ["Our DFT code, r²SCAN single point (12 atoms, 36 k-points): 12 s on 4 vCPUs (Intel Xeon).", "Our DFT code, HSE06 single point with band energies (12 atoms, 75 k-points, bands at 4 k-points): 81 s on 16 vCPUs (AMD EPYC).", "Our DFT code, r²SCAN single point with band energies (12 atoms, 75 k-points, bands at 4 k-points): 10 s on 4 vCPUs (Intel Xeon).", "Our DFT code, r²SCAN DFPT Γ-point phonons, permittivity and Born charges with their ground state (12 atoms, 5×5×5 k-mesh, further k-points of its own for the field's response): 80 s on 16 vCPUs (AMD EPYC).", "pydefect, finite-size charge corrections, 14 runs: 2 to 3 s each on 4 vCPUs (AMD EPYC), summing to 32 s.", "Its runs, timed or not, include those on the perfect crystal, and any on an element, but not those behind its hull of competing phases."]}}